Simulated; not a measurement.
{"formula": "Mn3O4F2", "space_group": "P-1", "property": "relaxed structure and formation energy", "method": {"name": "r²SCAN+U (U = 1.7 eV on Mn)", "program": "dft", "known_error": "On oxides and halides with a U in our tests, it missed measured formation enthalpies by 0.03 eV per atom and volumes by 1% on average. Its competing phases and elements may have used any of our builds. Put on one zero, their energies agreed within 0.13 meV per atom in nine of ten, but about one magnetic run in fifty ended in another state."}, "notes": ["A learned potential took the relaxation's first steps, and DFT finished it. No distortion of lower symmetry was looked for, except any that an order of spins or orbitals brings, so the crystal may be unstable against one.", "The hull is built from a list of measured and predicted phases of these elements, in the same method. Most of those were relaxed by a learned potential and then loosely by DFT, which in a few left the potential's cell as it was.", "The energies of the metals with a U, and of O₂, F₂ and Cl₂, each have a shift that is fitted to measured formation enthalpies.", "In our tests on fluorides of Cr and Co, the method favoured the metal's higher valence by about 0.2 eV per metal atom, which bears on the energy above the hull.", "A label such as Mn1 counts that element's sites, in the structure's order.", "The formation energy is relative to Mn's fitted energy, O₂'s fitted energy and F₂'s fitted energy.", "The relaxed crystal is itself among the listed phases, one from the Materials Project.", "Its gap is called direct or indirect in the zone of the magnetic cell, which is twice as large as the crystal's primitive cell and folds its bands.", "In our tests on oxides, the gap in r²SCAN with a U missed measured ones by 0.5 eV on average, and was about as often too wide as too narrow.", "r²SCAN+U can choose the wrong magnetic order, or give one to a crystal that really has none."], "caution": "Some of these results are doubtful; see the notes after them.", "values": {"formation_energy_eV_per_atom": -2.174, "energy_above_hull_meV_per_atom": 34, "band_gap_eV": 0.97, "gap_is_direct": false, "least_direct_gap_eV": 1.02, "density_g_per_cm3": 4.81, "volume_Å3_per_atom": 10.22, "magnetic_order": "antiferromagnetic", "kind_of_order_is_decided_in_this_method": true, "net_moment_μB_per_formula_unit": 0.0, "dimensions_of_bonding": 3, "is_polar": false, "nearest_neighbours_Å": {"Mn–O": 1.87, "Mn–F": 1.92}, "neighbours": {"Mn1 and Mn2": "4 O at 1.91 to 1.95 Å and 2 F at 2.10 to 2.16 Å [MnO₄F₂ octahedron, uneven bonds, angles 76 to 104°]", "Mn3": "3 O (1 at 1.87, 1 at 1.89 and 1 at 1.90 Å) and 3 F (1 at 1.92, 1 at 2.08 and 1 at 2.18 Å) [MnO₃F₃ octahedron, uneven bonds, angles 78 to 110°]", "Mn4": "5 O at 1.88 to 1.93 Å and 1 F at 1.96 Å [MnO₅F octahedron, angles 78 to 103°]", "O1, O2, O3 and O4": "3 Mn at 1.87 to 1.95 Å", "F1": "3 Mn (1 at 1.92, 1 at 2.08 and 1 at 2.10 Å)", "F2": "3 Mn (1 at 1.96, 1 at 2.16 and 1 at 2.18 Å)"}, "shortest_distances_of_other_pairs_Å": {"Mn–Mn": 2.91}, "lowest_mixture_of_other_formulas": [{"formula": "MnO2", "space_group": "P4_2/mnm", "share_of_atoms": 0.667, "formation_energy_eV_per_atom": -1.836, "structure_is_from": "the Materials Project"}, {"formula": "MnF2", "space_group": "P4_2/mnm", "share_of_atoms": 0.333, "formation_energy_eV_per_atom": -2.953, "structure_is_from": "the Materials Project"}], "energy_above_that_mixture_meV_per_atom": 34}, "structure": {"cell": {"a": 5.407, "b": 5.437, "c": 6.884, "alpha": 74.39, "beta": 73.78, "gamma": 75.99}, "sites": [["Mn", "1a", 0, 0, 0], ["Mn", "1b", 0, 0, 0.5], ["Mn", "2i", 0.3057, 0.3451, 0.1735], ["Mn", "2i", 0.3101, 0.3591, 0.6673], ["O", "2i", 0.0362, 0.6521, 0.6649], ["O", "2i", 0.0889, 0.125, 0.7008], ["O", "2i", 0.2118, 0.2569, 0.9603], ["O", "2i", 0.4275, 0.4352, 0.3748], ["F", "2i", 0.337, 0.7091, 0.9819], ["F", "2i", 0.4008, 0.9387, 0.3268]], "relaxed_in": "r²SCAN+U (U = 1.7 eV on Mn)", "before_relaxation": {"source": "a calculated one from the Materials Project", "space_group": "P-1", "cell": {"a": 5.503, "b": 5.523, "c": 6.993, "alpha": 74.36, "beta": 73.92, "gamma": 75.6}, "sites": [["Mn", "1a", 0, 0, 0], ["Mn", "1b", 0, 0, 0.5], ["Mn", "2i", 0.3093, 0.3431, 0.173], ["Mn", "2i", 0.3104, 0.3587, 0.6669], ["O", "2i", 0.0335, 0.6509, 0.666], ["O", "2i", 0.0904, 0.12, 0.7024], ["O", "2i", 0.2204, 0.2442, 0.9625], ["O", "2i", 0.4302, 0.4321, 0.3747], ["F", "2i", 0.3298, 0.7057, 0.9823], ["F", "2i", 0.3901, 0.9428, 0.3301]]}}, "notes_on_the_results": {"notes": ["Through their 4 O and 2 F, Mn1 and Mn2 each share edges with 2 Mn, and corners with 8 Mn (Mn–O/F–Mn 118 to 140°). Through its 3 O and 3 F, Mn3 shares edges with 2 Mn, and corners with 8 Mn (Mn–O/F–Mn 118 to 142°). Through its 5 O and 1 F, Mn4 shares edges with 2 Mn, and corners with 8 Mn (Mn–O/F–Mn 125 to 142°).", "Another structure of this formula, one from the Materials Project in space group Pnnm, lies 2 meV per atom above the crystal, which counts as a tie, and its volume is about 3% larger.", "Occupations of the d shells' natural orbitals, out of 1 for each spin, with U = 1.7 eV on Mn: Mn1, majority 0.99 × 3, 0.97, 0.48 and minority 0.24, 0.12, 0.08, 0.06, 0.05; Mn2, majority 0.99 × 3, 0.97, 0.47 and minority 0.25, 0.12, 0.10, 0.07, 0.05; Mn3, majority 0.99 × 3, 0.97, 0.44 and minority 0.25, 0.12, 0.10, 0.07, 0.05; Mn4, majority 0.99 × 3, 0.47 × 2 and minority 0.33, 0.27, 0.15 × 2, 0.10.", "The electrons with a U may settle in several states, and this is the lowest that a search found in this cell."]}, "run_times": {"relaxation_and_ground_state": ["The learned potential PET-OMat, first guess at the structure, which DFT may not use (18 atoms): 7 s on 4 vCPUs (Intel Xeon).", "r²SCAN+U single point, 65 runs (spin-polarised): from 8 s (18 atoms, 60 k-points) to 71 s (36 atoms, 144 k-points) on 16 vCPUs, summing to 22 min.", "r²SCAN+U search for the lowest filling of the orbitals (18 atoms, 18 k-points, spin-polarised, light settings): 27 s on 4 vCPUs (AMD EPYC).", "r²SCAN+U search for the lowest filling of the orbitals (36 atoms, 12 k-points, spin-polarised, light settings): 14 s on 16 vCPUs (AMD EPYC).", "r²SCAN+U relaxation, 8 runs (spin-polarised): from 23 s (36 atoms, 24 k-points, 7 steps) to 59 s (36 atoms, 72 k-points, 8 steps) on 16 vCPUs (AMD EPYC), summing to 4.4 min.", "r²SCAN+U single point with band energies, 2 runs (36 atoms, 144 k-points, spin-polarised): 41 s (bands at 22 k-points) and 2.1 min (bands at 202 k-points) on 16 vCPUs (AMD EPYC).", "Together these used 7.9 vCPU-hours."]}}